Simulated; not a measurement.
{"formula": "Li3BO3", "space_group": "P2_1/c", "property": "relaxed structure and ground state", "method": {"name": "RPBE", "program": "dft", "in_general": "The crystal is relaxed with density functional theory in a plane-wave PAW code, using RPBE, a GGA functional, with spin. DFT starts from a learned potential's guess (PET-MAD or PET-OMat) where that lies near the starting structure, and from the starting structure too where the guess goes far. A few collinear magnetic orders are tried wherever a moment survives, and the relaxation keeps the starting symmetry unless such an order lowers it. All this is at 0 K, for perfectly ordered crystals, without zero-point energy, spin–orbit coupling, a Hubbard U or long-range dispersion forces."}, "values": {"volume_Å3_per_atom": 9.34, "density_g_per_cm3": 2.02, "formation_energy_eV_per_atom": -2.143, "band_gap_eV": 5.18, "least_direct_gap_eV": 5.18, "magnetic_order": "none"}, "structure": {"cell": {"a": 3.375, "b": 9.315, "c": 8.5, "beta": 101.88}, "sites": [["Li", "4e", 0.0099, 0.2295, 0.4811], ["Li", "4e", 0.2254, 0.0222, 0.8867], ["Li", "4e", 0.4056, 0.5739, 0.8665], ["B", "4e", 0.3007, 0.1862, 0.2445], ["O", "4e", 0.1459, 0.1733, 0.7191], ["O", "4e", 0.2676, 0.0936, 0.1125], ["O", "4e", 0.4672, 0.1379, 0.399]], "relaxed_in": "RPBE", "starting_structure": "a measured one from the Crystallography Open Database", "before_relaxation": {"space_group": "P2_1/c", "cell": {"a": 3.265, "b": 9.18, "c": 8.316, "beta": 101.05}, "sites": [["Li", "4e", 0.0066, 0.233, 0.4825], ["Li", "4e", 0.229, 0.0229, 0.887], ["Li", "4e", 0.4068, 0.5712, 0.8669], ["B", "4e", 0.302, 0.1859, 0.246], ["O", "4e", 0.1388, 0.1751, 0.7218], ["O", "4e", 0.2755, 0.0936, 0.1138], ["O", "4e", 0.4744, 0.1388, 0.4004]]}}, "measured": ["Measured at an unlisted temperature: a = 3.265 Å, b = 9.180 Å, c = 8.316 Å and β = 101.05° (Stewner, Acta Crystallographica B 27, 904, 1971; COD 2106065). The relaxed volume is 6.9% larger. In the measured cell, the relaxed fractional coordinates put every atom within 0.04 Å of its measured place."], "notes_on_the_results": {"notes": ["Relaxed Li₃BO₃: space group P2_1/c, 28 atoms in the primitive cell, 9.34 Å³ per atom, 2.02 g/cm³", "Neighbours: Li1 has 5 O (4 at 2.01 to 2.08 and 1 at 2.53 Å). Li2 has 4 O (2 at 1.98, 1 at 2.01 and 1 at 2.02 Å) [LiO₄ tetrahedron, angles 94 to 115°]. Li3 has 4 O at 2.00 to 2.07 Å [LiO₄, with angles of 99 to 123°; 1 more O at 2.63 Å]. B has 3 O (1 at 1.39, 1 at 1.40 and 1 at 1.41 Å). O1 has 1 B at 1.41 Å and 5 Li (4 at 1.98 to 2.07 and 1 at 2.53 Å). O2 and O3 have 1 B at 1.39 to 1.40 Å and 4 Li at 1.98 to 2.08 Å. The shortest Li–B distance is 2.38 Å and Li–Li 2.42 Å.", "Formation energy: −2.143 eV per atom, from bcc Li (space group Im-3m), α-rhombohedral B (space group R-3m) and O₂ molecules.", "Magnetism: no moments survive from a start with parallel spins.", "Band gap (RPBE): 5.18 eV, direct, at Γ."]}, "run_times": {"this_calculation": ["The learned potential PET-MAD, first guess at the structure, which DFT may not use (28 atoms): 15 s on 4 vCPUs (Intel Xeon).", "RPBE single point (28 atoms, 48 k-points, spin-polarised): 22 s on 4 vCPUs (Intel Xeon).", "RPBE single point (28 atoms, 168 k-points): 8 s on 16 vCPUs (AMD EPYC).", "RPBE relaxation (28 atoms, 48 k-points, 7 steps): 6 s on 16 vCPUs (AMD EPYC).", "RPBE single point with band energies (28 atoms, 48 k-points, bands at 107 k-points): 12 s on 16 vCPUs (AMD EPYC).", "RPBE single point with band energies, 2 runs (28 atoms, 48 k-points): 6 s (bands at 10 k-points) and 21 s (bands at 16 k-points) on 4 vCPUs.", "Together these used 11 vCPU-minutes."]}}